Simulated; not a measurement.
{"formula": "RbVF4·2H2O", "space_group": "C2/c", "property": "relaxed structure and formation energy", "method": {"name": "r²SCAN+U (U = 1 eV on V)", "program": "dft", "known_error": "On oxides and halides with a U in our tests, it missed measured formation enthalpies by 0.03 eV per atom and volumes by 1% on average. Its competing phases and elements may have used one too. Put on one zero, their energies agreed within 0.13 meV per atom in nine of ten, but about one magnetic run in fifty ended in another state."}, "notes": ["A learned potential took the relaxation's first steps, and DFT finished it. No distortion of lower symmetry was looked for, except any that an order of spins or orbitals brings, so the crystal may be unstable against one.", "The hull is built from a list of measured and predicted phases of these elements, in the same method. Most of those were relaxed by a learned potential and then loosely by DFT, which in a few left the potential's cell as it was.", "The energies of the metals with a U, and of O₂, F₂ and Cl₂, each have a shift that is fitted to measured formation enthalpies.", "In our tests on fluorides of Cr and Co, the method favoured the metal's higher valence by about 0.2 eV per metal atom, which bears on the energy above the hull.", "The formation energy leaves out zero-point energy, which matters with so much hydrogen.", "A label such as H1 counts that element's sites, in the structure's order.", "The formation energy is relative to bcc Rb, V's fitted energy, O₂'s fitted energy, H₂ molecules and F₂'s fitted energy.", "Our list of phases has no other structure of this formula, so none was compared.", "In our tests on five chlorides and bromides, the gap in r²SCAN with a U was up to 1.5 eV too narrow. We have tested no fluoride, whose gap may be several eV too narrow.", "r²SCAN+U can choose the wrong magnetic order, or give one to a crystal that really has none."], "caution": "Some of these results are doubtful; see the notes after them.", "values": {"formation_energy_eV_per_atom": -2.17, "energy_above_hull_meV_per_atom": 0, "band_gap_eV": 1.99, "gap_is_direct": true, "least_direct_gap_eV": 1.99, "density_g_per_cm3": 2.93, "volume_Å3_per_atom": 11.74, "magnetic_order": "ferromagnetic", "kind_of_order_is_decided_in_this_method": false, "net_moment_μB_per_formula_unit": 2.0, "dimensions_of_bonding": 3, "is_polar": false, "nearest_neighbours_Å": {"O–H": 0.99, "H–F": 1.57, "V–F": 1.91, "Rb–F": 2.85}, "neighbours": {"Rb": "8 F at 2.85 to 3.19 Å and 2 O at 3.05 Å", "V": "4 F (2 at 1.91 and 2 at 1.92 Å) and 2 O at 2.08 Å [VF₄O₂ octahedron]", "O": "2 H at 0.99 Å (108° apart), 1 V at 2.08 Å and 1 Rb at 3.05 Å", "H1 and H2": "1 O at 0.99 Å, facing 1 F at 1.57 to 1.59 Å (O–H···F 174°)", "F1 and F2": "1 H at 1.57 to 1.59 Å (bonded to another atom), 1 V at 1.91 to 1.92 Å and 2 Rb at 2.85 to 3.19 Å"}, "shortest_distances_of_other_pairs_Å": {"Rb–V": 3.89}, "lowest_mixture_of_other_formulas": [{"formula": "H2O", "space_group": "Cmc2_1", "share_of_atoms": 0.5, "formation_energy_eV_per_atom": -1.094, "structure_is_from": "the Materials Project"}, {"formula": "RbVF4", "space_group": "Pbcm", "share_of_atoms": 0.5, "formation_energy_eV_per_atom": -3.214, "structure_is_by_analogy": true}], "energy_above_that_mixture_meV_per_atom": -16}, "measured": ["Measured at an unlisted temperature: a = 11.921 Å, b = 6.343 Å, c = 9.114 Å and β = 124.04° (Koordinatsionnaya Khimiya 2, 1129, 1976; COD 1541959). The relaxed volume is 1.4% smaller. In the measured cell, the relaxed fractional coordinates put every atom but H within 0.07 Å of its measured place, and every H within 0.45 Å. A measured place of H is often rough, above all where it was found with X-rays, which hardly see H and put it too near the atom that it is bonded to.", "Measured: volume 11.90 Å³/atom (diffraction)."], "structure": {"cell": {"a": 11.961, "b": 6.289, "c": 9.123, "beta": 124.83}, "sites": [["Rb", "4e", 0, 0.2208, 0.25], ["V", "4c", 0.25, 0.25, 0], ["O", "8f", 0.1291, 0.3667, 0.7402], ["H", "8f", 0.0483, 0.2819, 0.6523], ["H", "8f", 0.177, 0.4063, 0.6846], ["F", "8f", 0.0905, 0.1613, 0.9846], ["F", "8f", 0.2388, 0.4733, 0.5787]], "relaxed_in": "r²SCAN+U (U = 1 eV on V)", "before_relaxation": {"source": "a calculated one from the Materials Project", "space_group": "C2/c", "cell": {"a": 11.931, "b": 6.254, "c": 9.049, "beta": 124.81}, "sites": [["Rb", "4e", 0, 0.2226, 0.25], ["V", "4c", 0.25, 0.25, 0], ["O", "8f", 0.1283, 0.3642, 0.7382], ["H", "8f", 0.0467, 0.2792, 0.6494], ["H", "8f", 0.1767, 0.4048, 0.6825], ["F", "8f", 0.0909, 0.1605, 0.9875], ["F", "8f", 0.2383, 0.4702, 0.5776]]}}, "notes_on_the_results": {"notes": ["Another state ties with parallel spins, which are shown by convention.", "The lowest orders that were compared lie within 1 meV per magnetic atom of each other, so in this method the crystal would order only below about 10 K, if at all, unless other pairs of spins couple more strongly.", "The relaxed crystal is itself among the listed phases, one from the Materials Project, and the Materials Project or the COD lists a sample in its space group.", "The magnetic order is undecided, since the lowest states are too close to rank with confidence.", "Occupations of the d shells' natural orbitals, out of 1 for each spin, with U = 1 eV on V: V, majority 0.99 × 2, 0.23, 0.18, 0.12 and minority 0.19, 0.17, 0.10, 0.07, 0.05.", "The electrons with a U may settle in several states, and this is the lowest that a search found in this cell.", "The band gap is direct, at the zone-boundary point k = (0.5, 0.5, −0.5). Both edges of the gap belong to the majority spin. The conduction bands are as low at Γ, to within 0.01 eV. Here k is in the reciprocal axes of the conventional cell."]}, "run_times": {"relaxation_and_ground_state": ["The learned potential PET-OMat, first guess at the structure, which DFT may not use (24 atoms): 11 s on 4 vCPUs (AMD EPYC).", "r²SCAN+U single point, 7 runs (24 atoms): from 11 s (36 k-points, light settings) to 20 s (36 k-points, spin-polarised, light settings) on 4 vCPUs (AMD EPYC), summing to 1.9 min.", "r²SCAN+U single point, 9 runs (spin-polarised): from 7 s (48 atoms, 18 k-points, light settings) to 27 s (48 atoms, 72 k-points) on 16 vCPUs (AMD EPYC), summing to 2.2 min.", "r²SCAN+U search for the lowest filling of the orbitals, 2 runs (24 atoms, 12 k-points, spin-polarised, light settings): 21 to 56 s each on 4 vCPUs (AMD EPYC).", "r²SCAN+U relaxation (24 atoms, 36 k-points, spin-polarised, 10 steps): 16 s on 16 vCPUs (AMD EPYC).", "r²SCAN+U single point with band energies, 2 runs (24 atoms, 144 k-points, spin-polarised): 23 s (bands at 30 k-points) and 31 s (bands at 87 k-points) on 16 vCPUs (AMD EPYC).", "Together these used 68 vCPU-minutes."]}}